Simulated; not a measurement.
{"formula": "La7Sn3", "space_group": "C2/m", "property": "electric field gradients and quadrupole couplings", "method": {"name": "r²SCAN", "program": "dft", "known_error": "In our tests on 74 crystals, 83 quadrupole couplings of various elements lay typically 10% from the measured ones, and within 25% four times in five, though small ones can be far off."}, "notes": ["The gradients are for atoms at rest. Vzz is the tensor's principal value of largest size. A coupling is the size of eQVzz/h, for the isotope's tabulated quadrupole moment Q (Stone, IAEA, INDC(NDS)-0833, 2021). A site's number counts its element's sites in the structure's order.", "Spin–orbit coupling is left out, which can move the gradients at and beside Sn. In our tests it moved some heavy elements' by next to nothing, and Bi's in Bi₂Se₃ by over half."], "caution": "Some of these results are doubtful; see the notes after them.", "structure": {"cell": {"a": 18.793, "b": 5.035, "c": 7.132, "beta": 106.22}, "sites": [["La", "2a", 0, 0, 0], ["La", "4i", 0.201, 0, 0.6363], ["La", "4i", 0.3702, 0, 0.1616], ["La", "4i", 0.4161, 0, 0.7032], ["Sn", "2c", 0, 0, 0.5], ["Sn", "4i", 0.1855, 0, 0.1517]], "relaxed_in": "r²SCAN", "starting_structure": "a calculated one from the Alexandria database"}, "values": {"sites": {"La1": {"Vzz_1e21_V_per_m2": -20.2, "asymmetry": 0.96, "Vzz_axis": "at 28° to its shortest bond (to Sn)", "isotope": "139La", "quadrupole_coupling_size_MHz": 101, "highest_NQR_line_MHz": 19.5}, "La2": {"Vzz_1e21_V_per_m2": -12.1, "asymmetry": 0.01, "Vzz_axis": "at 87° to its shortest bond (to La)", "isotope": "139La", "quadrupole_coupling_size_MHz": 60.4, "highest_NQR_line_MHz": 13.0}, "La3": {"Vzz_1e21_V_per_m2": -10.3, "asymmetry": 0.66, "Vzz_axis": "at 59° to its shortest bond (to Sn)", "isotope": "139La", "quadrupole_coupling_size_MHz": 51.3, "highest_NQR_line_MHz": 10.5}, "La4": {"Vzz_1e21_V_per_m2": 13.7, "asymmetry": 0.68, "Vzz_axis": "at 48° to its shortest bond (to La)", "isotope": "139La", "quadrupole_coupling_size_MHz": 68.1, "highest_NQR_line_MHz": 13.9}, "Sn1": {"Vzz_1e21_V_per_m2": 6.66, "asymmetry": 0.37}, "Sn2": {"Vzz_1e21_V_per_m2": -3.1, "asymmetry": 0.78}}}, "ground_state": {"method": "r²SCAN", "program": "dft", "energy_above_hull_meV_per_atom": 35, "magnetic_order": "none"}, "notes_on_the_results": {"notes": ["At Sn1 and Sn2, a coarser mesh of k-points may change the gradient by up to a quarter, or by 0.04 × 10²¹ V/m² where it is small.", "Where the asymmetry is near 1, Vzz's sign and axis say little."]}, "run_times": {"this_property": ["r²SCAN single point with electric field gradients, 2 runs (10 atoms): 27 s (648 k-points) and 55 s (1,440 k-points) on 16 vCPUs (AMD EPYC)."]}}